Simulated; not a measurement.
{"formula": "Nb5AlSb2", "space_group": "I4/mcm", "property": "electric field gradients and quadrupole couplings", "method": {"name": "r²SCAN", "program": "dft", "known_error": "In our tests on 74 crystals, 83 quadrupole couplings of various elements lay typically 10% from the measured ones, and within 25% four times in five, though small ones can be far off."}, "notes": ["The gradients are for atoms at rest. Vzz is the tensor's principal value of largest size. A coupling is the size of eQVzz/h, for the isotope's tabulated quadrupole moment Q (Stone, IAEA, INDC(NDS)-0833, 2021). A site's number counts its element's sites in the structure's order.", "Spin–orbit coupling is left out, which can move the gradients at and beside Sb. In our tests it moved some heavy elements' by next to nothing, and Bi's in Bi₂Se₃ by over half."], "caution": "Some of these results are doubtful; see the notes after them.", "values": {"sites": {"Nb1": {"Vzz_1e21_V_per_m2": -5.78, "asymmetry": 0.0, "isotope": "93Nb", "quadrupole_coupling_size_MHz": 44.7, "highest_NQR_line_MHz": 7.45}, "Nb2": {"Vzz_1e21_V_per_m2": 3.54, "asymmetry": 0.75, "isotope": "93Nb", "quadrupole_coupling_size_MHz": 27.4, "highest_NQR_line_MHz": 4.35}, "Al": {"Vzz_1e21_V_per_m2": 0.66, "asymmetry": 0.0, "isotope": "27Al", "quadrupole_coupling_size_MHz": 2.35, "highest_NQR_line_MHz": 0.705}, "Sb": {"Vzz_1e21_V_per_m2": 14.7, "asymmetry": 0.38, "Vzz_axis": "along c", "isotope": "121Sb", "quadrupole_coupling_size_MHz": 193, "highest_NQR_line_MHz": 56.3}}}, "structure": {"cell": {"a": 10.597, "c": 5.237}, "sites": [["Nb", "4b", 0, 0.5, 0.25], ["Nb", "16k", 0.0726, 0.2203, 0], ["Al", "4a", 0, 0, 0.25], ["Sb", "8h", 0.1683, 0.6683, 0]], "relaxed_in": "r²SCAN", "starting_structure": "a guess, made by putting other elements into another crystal's structure, and relaxing or resizing it with learned potentials"}, "ground_state": {"method": "r²SCAN", "program": "dft", "energy_above_hull_meV_per_atom": 15, "magnetic_order": "none"}, "notes_on_the_results": {"notes": ["By Löwdin's projections, Sb's p orbital along the axis of Vzz holds 1.11 electrons, and the two across it 1.18 each on average. These counts move charge from anions to cations, so they compare only between sites with like neighbours, and to about 0.03 electron. In our tests an imbalance of under 0.2 electron followed the gradient poorly.", "At Nb1, Nb2 and Al, a coarser mesh of k-points may change the gradient by up to a quarter, or by 0.04 × 10²¹ V/m² where it is small."]}, "run_times": {"this_property": ["r²SCAN single point with electric field gradients (16 atoms, 648 k-points): 14 s on 16 vCPUs (AMD EPYC).", "r²SCAN single point with electric field gradients (16 atoms, 320 k-points): 26 s on 4 vCPUs (AMD EPYC).", "r²SCAN single point (16 atoms, 320 k-points): 40 s on 4 vCPUs (AMD EPYC).", "Together these used 8.1 vCPU-minutes."]}}